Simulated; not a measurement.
{"material": "amorphous In₆₈Ga₃₂ oxide", "family": "amorphous oxide semiconductors", "design": {"base": "In", "second": "Ga", "second_percent": 32, "third": null, "third_percent": 0, "fourth": null, "fourth_percent": 0}, "nominal_atomic_percent": {"Ga": 12.8, "In": 27.2, "O": 60.0}, "method": "One cell of this glass, which learned potentials quenched from the melt and DFT then relaxed. One cell's values scatter about the glass's. Springs kept the hot anions from pairing. So fast a quench leaves more disorder than a real glass has, and the composition may really crystallise or unmix. VASP then calculated the cells in r²SCAN+rVV10 at one k-point, without spin. A cell counts as relaxed if no force is over 0.15 eV/Å. A learned potential proposes how the ions follow a strain or a field, and directions in which it slides are pinned. That can leave one cell's modulus a fifth too high. The moduli are Voigt's averages, an upper bound. Neighbours are counted within 1.32 times the cation's usual distance to its three nearest anions, and their means are over the cations. The mean bond length averages each kind of bond's median. The formation energy is from the elements' crystals and molecules, whose runs had their own cutoff and k-meshes, with no correction. The electrons' responses are plain r²SCAN's. ε∞ is from our DFT code, by perturbation theory on a 3×3×3 mesh, with the cells as VASP had relaxed them. The ions' part of κ is VASP's, with Born charges from a finite field at one k-point. The spectrum is VASP's, of independent electrons on a 3×3×3 mesh, with the empty bands raised by HSE06's shift. Tauc's line is fitted where α is 30,000 to 200,000 per cm, and no gap is given where it ends well below the cells' lowest transitions. The index is at 633 nm, from our DFT code's ε∞, with that spectrum's dispersion.", "check_against_measurements": {"summary": "Against measurements on dense films and bulk glasses of oxides and oxynitrides, this method's mean error, and its root-mean-square error in a change, were: density 1% low and 5% (45 cases); Young's modulus 18% low and 21% (29 cases); index 1% high and 3% (34 cases); dielectric constant κ 3% low and 37% (76 cases); Tauc gap 13% low and 23% (31 cases, and 1 with no value). Over amorphous materials of all sorts, they were 1% high and 2% for 50 bond lengths, and 1% high and 13% for 53 coordination numbers. No formation energy or thermal conductivity was compared. Those cases had ε∞ from VASP's finite field at one k-point, so the index and κ with our DFT code's ε∞ haven't been compared with measurements.", "properties": {"density": {"bar": "met", "least_change_taken_as_resolved": "12%"}, "Young's modulus": {"bar": "missed, with an error in a change of 21% (23% among films), against a bar of 11% and 64% for predicting no change", "least_change_taken_as_resolved": "26%"}, "refractive index": {"bar": "missed, with an error in a change of 4.1% among films, against a bar of 3.5% and 19% for predicting no change", "least_change_taken_as_resolved": "7%"}, "dielectric constant κ": {"bar": "missed, with an error in a change of 37% (45% among films), against a bar of 15% and 90% for predicting no change", "least_change_taken_as_resolved": "57%"}, "mean bond length": {"bar": "missed, with an error in a change of 2.7% among films, against a bar of 2% and 22% for predicting no change", "least_change_taken_as_resolved": "4%"}, "mean coordination number": {"bar": "missed, with an error in a change of 13% (15% among films), against a bar of 10% and 69% for predicting no change", "least_change_taken_as_resolved": "17%"}}}, "atoms_in_the_cell": {"Ga": 13, "In": 27, "O": 60}, "density_g_per_cm3": 6.41, "youngs_modulus_gpa": 111.279, "mean_coordination": 5.3, "mean_bond_length_angstrom": 2.088, "formation_energy_ev_per_atom": -1.835, "static_dielectric_constant": 14.572, "refractive_index": 2.131, "bulk_modulus_gpa": 98.31, "shear_modulus_gpa": 42.429, "electronic_dielectric_constant": 4.283, "hse06_gap_between_levels_at_gamma_ev": 2.297, "failures": [], "structure_from_the_learned_potential": {"cubic_cell_side_angstrom": 10.908, "positions_angstrom": {"Ga": [[5.096, 5.486, 5.81], [3.014, 3.356, 3.757], [9.978, 0.667, 5.672], [8.359, 3.073, 1.854], [8.312, 5.459, 4.492], [4.29, 10.129, 6.429], [3.475, 7.112, 8.068], [8.762, 8.281, 9.836], [7.257, 3.28, 9.85], [5.834, 3.35, 4.065], [1.894, 4.246, 1.465], [1.827, 4.532, 8.436], [10.518, 5.941, 2.779]], "In": [[0.042, 3.404, 5.082], [7.004, 0.532, 4.392], [1.457, 9.59, 4.191], [8.899, 8.87, 2.79], [8.105, 6.174, 1.073], [9.313, 8.274, 6.005], [2.921, 10.044, 1.23], [4.913, 2.528, 0.826], [9.713, 5.711, 7.867], [4.748, 10.463, 9.331], [7.971, 0.31, 0.647], [6.574, 7.675, 7.627], [0.611, 7.216, 0.005], [2.108, 1.464, 6.813], [7.6, 10.907, 8.183], [5.991, 8.472, 4.077], [10.242, 2.446, 8.69], [0.357, 1.068, 2.428], [5.735, 8.256, 0.777], [4.373, 5.41, 10.265], [1.485, 6.296, 5.642], [2.251, 1.944, 10.062], [7.648, 3.112, 6.656], [10.838, 10.573, 10.172], [4.938, 2.763, 7.535], [1.218, 9.349, 7.546], [3.236, 7.021, 2.481]], "O": [[5.834, 9.691, 7.592], [8.255, 0.861, 6.27], [9.796, 6.699, 9.718], [10.692, 9.934, 6.009], [2.936, 3.064, 8.146], [2.962, 5.018, 2.782], [7.144, 7.625, 2.368], [4.531, 8.699, 2.548], [9.078, 4.234, 5.678], [8.955, 4.788, 2.752], [2.445, 6.056, 9.356], [9.249, 0.801, 9.377], [0.552, 4.777, 7.131], [1.266, 0.563, 0.499], [10.834, 1.961, 6.766], [8.049, 4.276, 0.366], [5.467, 7.319, 5.793], [4.552, 2.644, 2.84], [6.806, 2.008, 8.398], [8.684, 3.848, 8.519], [4.09, 9.094, 10.692], [5.103, 6.815, 8.818], [2.013, 2.688, 5.177], [9.518, 1.712, 1.315], [0.58, 5.18, 4.162], [3.945, 0.934, 10.778], [6.527, 5.123, 4.385], [0.794, 3.468, 9.663], [7.331, 2.481, 3.294], [3.122, 3.695, 0.194], [6.003, 4.504, 7.141], [3.229, 5.875, 6.728], [4.281, 4.05, 4.999], [2.399, 10.439, 5.931], [9.273, 9.524, 0.222], [6.063, 2.174, 5.576], [1.299, 0.55, 8.611], [4.778, 6.379, 1.057], [9.857, 7.288, 1.613], [6.931, 2.108, 0.482], [3.278, 8.874, 7.716], [8.184, 6.608, 6.786], [0.686, 8.804, 9.488], [5.434, 3.703, 9.88], [7.399, 10.444, 2.502], [2.29, 0.069, 2.935], [5.246, 10.287, 4.874], [10.602, 9.985, 3.134], [7.902, 9.261, 4.798], [4.107, 0.768, 7.594], [0.6, 5.451, 1.187], [7.26, 7.406, 10.465], [6.711, 10.326, 10.107], [1.883, 8.157, 1.346], [10.196, 1.671, 4.176], [9.407, 6.964, 4.233], [2.232, 7.696, 4.302], [8.463, 8.933, 8.108], [1.522, 2.838, 2.542], [0.232, 7.475, 6.859]]}}, "structure_relaxed_by_dft": {"cubic_cell_side_angstrom": 10.876, "positions_angstrom": {"Ga": [[5.075, 5.489, 5.809], [3.001, 3.334, 3.743], [9.941, 0.676, 5.647], [8.354, 3.07, 1.858], [8.281, 5.477, 4.5], [4.276, 10.108, 6.392], [3.443, 7.117, 8.095], [8.791, 8.214, 9.796], [7.241, 3.261, 9.816], [5.809, 3.352, 4.062], [1.896, 4.235, 1.452], [1.81, 4.533, 8.432], [10.485, 5.932, 2.756]], "In": [[0.043, 3.413, 5.07], [6.978, 0.54, 4.37], [1.467, 9.538, 4.177], [8.878, 8.845, 2.76], [8.042, 6.154, 1.074], [9.292, 8.273, 5.981], [2.934, 10.009, 1.239], [4.9, 2.511, 0.822], [9.664, 5.66, 7.797], [4.681, 10.402, 9.288], [7.936, 0.301, 0.634], [6.559, 7.64, 7.62], [0.65, 7.162, 10.852], [2.092, 1.454, 6.803], [7.553, 10.852, 8.165], [5.968, 8.461, 4.039], [10.203, 2.419, 8.69], [0.365, 1.053, 2.429], [5.752, 8.299, 0.7], [4.384, 5.4, 10.261], [1.516, 6.272, 5.622], [2.244, 1.938, 10.044], [7.636, 3.07, 6.632], [10.796, 10.536, 10.173], [4.918, 2.775, 7.544], [1.205, 9.323, 7.53], [3.275, 7.009, 2.46]], "O": [[5.82, 9.657, 7.565], [8.215, 0.862, 6.255], [9.809, 6.63, 9.643], [10.661, 9.923, 6.006], [2.915, 3.056, 8.145], [2.989, 5.007, 2.753], [7.116, 7.621, 2.34], [4.529, 8.731, 2.486], [9.056, 4.248, 5.689], [8.927, 4.771, 2.762], [2.408, 6.065, 9.383], [9.182, 0.778, 9.371], [0.561, 4.759, 7.092], [1.27, 0.557, 0.508], [10.787, 1.972, 6.753], [8.025, 4.262, 0.363], [5.435, 7.329, 5.773], [4.545, 2.615, 2.834], [6.772, 1.968, 8.382], [8.648, 3.82, 8.494], [4.013, 9.018, 10.621], [5.085, 6.799, 8.813], [2.001, 2.666, 5.167], [9.501, 1.699, 1.301], [0.598, 5.176, 4.14], [3.933, 0.91, 10.756], [6.493, 5.134, 4.362], [0.776, 3.461, 9.66], [7.312, 2.478, 3.29], [3.134, 3.686, 0.185], [6.013, 4.503, 7.125], [3.225, 5.854, 6.761], [4.245, 4.059, 4.996], [2.392, 10.403, 5.909], [9.231, 9.481, 0.238], [6.027, 2.167, 5.565], [1.266, 0.554, 8.602], [4.843, 6.385, 1.061], [9.815, 7.261, 1.567], [6.903, 2.085, 0.467], [3.267, 8.885, 7.738], [8.15, 6.596, 6.717], [0.649, 8.769, 9.46], [5.417, 3.689, 9.821], [7.368, 10.424, 2.491], [2.29, 0.068, 2.942], [5.227, 10.272, 4.837], [10.571, 9.954, 3.147], [7.873, 9.249, 4.778], [4.087, 0.775, 7.572], [0.583, 5.414, 1.166], [7.255, 7.351, 10.378], [6.628, 10.21, 10.139], [1.867, 8.121, 1.366], [10.152, 1.689, 4.151], [9.398, 6.972, 4.204], [2.308, 7.668, 4.302], [8.456, 8.904, 8.077], [1.521, 2.823, 2.53], [0.255, 7.463, 6.816]]}}, "run_times": ["melt and quench on the learned potential PET-MAD-S 1.6, 6 runs (100 atoms): 5,705 to 9,880 s each on 4 vCPUs (AMD EPYC, Intel Xeon).", "r²SCAN response to a field in our DFT code, 4 runs (100 atoms): 27 to 30 s each on one H100."]}